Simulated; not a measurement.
{"formula": "Ga2ZrF6", "space_group": "C2/m", "property": "one free layer's structure and bands, and the energy to peel it off the crystal", "method": {"name": "r²SCAN+rVV10, with HSE06 for the gap that is marked so", "program": "dft", "known_error": "In our tests its exfoliation energies lay within the wide scatter of measurements for three crystals and 35% under the one measurement for a fourth, the gaps of 11 monolayers were on average a fifth narrower than tunnelling spectra give on a substrate (which itself narrows them), and the ionisation energies of three dichalcogenides were within 0.15 eV of the usual values on a substrate, so that with the narrow gaps their affinities came out 0.4 to 0.6 eV too large, while wide-gap BN's ionisation energy was 1.5 eV too small. Those tests were all without HSE06."}, "notes": ["Here k is in the reciprocal vectors of the layer's cell.", "The layer's values leave out spin–orbit coupling.", "The layer was relaxed with about 14 Å of vacuum between its images, keeping its symmetry, and wasn't tested for distortions or unstable vibrations. Its cell is converged to about 0.3% by its stress, with any steps made between relaxations in fixed cells.", "The space group and the ground state are the bulk crystal's, as are the sizes of the errors in the later notes, though their warnings about the method hold for the layer too.", "The remaining notes are on the crystal's structure and ground state.", "The gap of a halide in r²SCAN+rVV10 is typically 25 to 35% too narrow, by our tests."], "caution": "Some of these results are doubtful; see the notes after them.", "structure": {"free_layer": {"layer_group_in_its_standard_setting": "c2/m11", "cell": {"a": 5.418, "b": 5.418, "gamma": 117.48}, "columns": ["element", "x", "y", "height_Å"], "atoms": [["Ga", 0.3422, 0.6578, -2.498], ["Ga", 0.6578, 0.3422, 2.498], ["Zr", 0.0, 0.0, 0.0], ["F", 0.1347, 0.8653, -1.587], ["F", 0.1357, 0.3707, -0.92], ["F", 0.6293, 0.8643, -0.92], ["F", 0.3707, 0.1357, 0.92], ["F", 0.8643, 0.6293, 0.92], ["F", 0.8653, 0.1347, 1.587]], "relaxed_in": "r²SCAN+rVV10"}, "bulk_crystal": {"cell": {"a": 9.456, "b": 5.629, "c": 5.795, "beta": 89.65}, "sites": [["Ga", "4i", 0.342, 0, 0.4289], ["Zr", "2a", 0, 0, 0], ["F", "4i", 0.135, 0, 0.2667], ["F", "8j", 0.1139, 0.2543, 0.8385]], "relaxed_in": "r²SCAN+rVV10", "starting_structure": "a calculated one from the Alexandria database"}}, "values": {"exfoliation_energy_meV_per_Å2": 15.9, "exfoliation_energy_meV_per_atom": 47, "layer_band_gap_eV": 4.38, "layer_gap_is_direct": true, "layer_valence_top_at": "k = (0.5, −0.5)", "layer_conduction_bottom_at": "k = (0.5, −0.5)", "layer_band_gap_hse06_eV": 5.13, "layer_ionisation_energy_eV": 6.62, "layer_electron_affinity_eV": 2.23, "layer_magnetic_order": "none", "layer_thickness_between_outermost_nuclei_Å": 5.0, "layer_strain_when_freed_percent": {"least": -2.0, "greatest": -0.1}, "layer_spacing_in_the_crystal_Å": 5.8, "shortest_contact_between_layers_Å": 3.1}, "ground_state": {"method": "r²SCAN+rVV10", "program": "dft", "energy_above_hull_meV_per_atom": 177, "magnetic_order": "none"}, "notes_on_the_results": {"notes": ["Where the edges lie is less sure than the gap, since other valleys may come close.", "In HSE06, by the DFT code, at the same positions and without spin–orbit coupling, the layer's gap is 5.13 eV, direct or nearly so. The crystal's gap in HSE06 is 2.73 eV.", "The shortest contact between the crystal's layers is Ga–Ga, which may be partly a chemical bond, unlike those in the van der Waals crystals of our tests."]}, "run_times": {"this_property": ["r²SCAN+rVV10 single point, 10 runs (9 atoms): from 6 s to 11 s (both of those: 80 k-points) on 4 vCPUs (AMD EPYC), summing to 85 s.", "r²SCAN+rVV10 relaxation in a fixed cell, 5 runs (9 atoms, 16 k-points, cell with vacuum): from 12 s to 18 s (both of those: 4 steps) on 4 vCPUs (AMD EPYC), summing to 71 s.", "r²SCAN+rVV10 single point with band energies (9 atoms, 25 k-points, bands at 58 k-points, cell with vacuum): 10 s on 16 vCPUs (AMD EPYC).", "r²SCAN+rVV10 single point with band energies (9 atoms, 25 k-points, bands at 24 k-points, cell with vacuum): 11 s on 4 vCPUs (AMD EPYC).", "HSE06 single point with band energies (9 atoms, 12 k-points, bands at 2 k-points, cell with vacuum): 16 s on 16 vCPUs (AMD EPYC).", "HSE06 single point with band energies (9 atoms, 4×4×4 k-mesh, bands at 2 k-points): 18 s on 16 vCPUs (AMD EPYC).", "Together these used 23 vCPU-minutes."]}}